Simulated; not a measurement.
{"series": "Responses to fields and strains: Hf0.5Zr0.5O2 with 2n Y on cation sites and n anion vacancies, in a cell of 32 formula units, as a (001) film at 0% strain", "what_changes": "the number n", "about": "These values are gathered from the members' own records, and the series may have further members that aren't given here. A pair of members is compared in the methods that have both. The methods disagree on it if two put it in opposite orders, each by more than any stated margin, and it's otherwise too close to tell if one is within that margin. Signs are counted likewise. A percentage is null where the mean size is within the margin. Agreement between methods doesn't show that they're right.", "quantities": [{"quantity": "the polar phase's static permittivity normal to the film", "methods_and_checks": ["DFT, for one domain at 0 K, from structures that the learned potential PET-MAD proposed. Each functional has its own relaxations. Against measurements, the static permittivity of stress-free cells in r²SCAN+rVV10 had errors of −31 to +145% (8 values) in HfO2 and its alloys and −11 to +27% (6 values) in ZrO2 and its alloys."], "members": [{"member": "n = 0 (Hf16Zr16O64)", "r²SCAN+rVV10": 23.8, "r²SCAN": 24.6, "PBEsol": 24.6, "LDA": 23.0}, {"member": "n = 1 (Hf15Zr15Y2O63)", "r²SCAN+rVV10": 24.6, "r²SCAN": 25.3, "PBEsol": 25.5, "LDA": 24.2}, {"member": "n = 2 (Hf14Zr14Y4O62)", "r²SCAN+rVV10": 27.7, "r²SCAN": 28.0, "PBEsol": 29.5, "LDA": 28.2}], "agreement": {"margin": 0.3, "all methods": {"on_each_member's_sign": {"agree": 3, "disagree": 0}, "on_each_pair's_order": {"agree": 3, "disagree": 0}}, "r²SCAN against r²SCAN+rVV10": {"on_each_member's_sign": {"agree": 3, "disagree": 0}, "on_each_pair's_order": {"agree": 3, "disagree": 0}, "mean_difference": 0.6, "mean_absolute_difference_as_percent_of_the_mean_size": 2.4, "mean_absolute_difference_in_changes_between_members_as_percent_of_their_mean_size": 12.8}, "PBEsol against r²SCAN+rVV10": {"on_each_member's_sign": {"agree": 3, "disagree": 0}, "on_each_pair's_order": {"agree": 3, "disagree": 0}, "mean_difference": 1.17, "mean_absolute_difference_as_percent_of_the_mean_size": 4.6, "mean_absolute_difference_in_changes_between_members_as_percent_of_their_mean_size": 25.6}, "LDA against r²SCAN+rVV10": {"on_each_member's_sign": {"agree": 3, "disagree": 0}, "on_each_pair's_order": {"agree": 3, "disagree": 0}, "mean_difference": -0.233, "mean_absolute_difference_as_percent_of_the_mean_size": 2.2, "mean_absolute_difference_in_changes_between_members_as_percent_of_their_mean_size": 33.3}}}, {"quantity": "the polar phase's e33, in C/m²", "methods_and_checks": ["DFT, for one domain at 0 K, from structures that the learned potential PET-MAD proposed. Each functional has its own relaxations. Signs are for an axis along the polarisation, as counted from the fluorite structure. This quantity wasn't checked against measurements in HfO2 or ZrO2."], "members": [{"member": "n = 0 (Hf16Zr16O64)", "r²SCAN+rVV10": -1.52, "r²SCAN": -1.38, "PBEsol": -1.44, "LDA": -1.61}, {"member": "n = 1 (Hf15Zr15Y2O63)", "r²SCAN+rVV10": -1.42, "r²SCAN": -1.25, "PBEsol": -1.32, "LDA": -1.51}, {"member": "n = 2 (Hf14Zr14Y4O62)", "r²SCAN": -0.61, "PBEsol": -0.65, "LDA": -0.86}]}, {"quantity": "the polar phase's d33 with its plane clamped, in pm/V", "methods_and_checks": ["DFT, for one domain at 0 K, from structures that the learned potential PET-MAD proposed. Each functional has its own relaxations. Signs are for an axis along the polarisation, as counted from the fluorite structure. This quantity wasn't checked against measurements in HfO2 or ZrO2."], "members": [{"member": "n = 0 (Hf16Zr16O64)", "r²SCAN+rVV10": -3.88, "r²SCAN": -3.49, "PBEsol": -3.83, "LDA": -4.16}, {"member": "n = 1 (Hf15Zr15Y2O63)", "r²SCAN+rVV10": -3.77, "r²SCAN": -3.29, "PBEsol": -3.62, "LDA": -4.02}, {"member": "n = 2 (Hf14Zr14Y4O62)", "r²SCAN": -1.44, "PBEsol": -1.59, "LDA": -2.11}]}, {"quantity": "the tetragonal phase's static permittivity normal to the film, with its fourfold axis in the film's plane", "methods_and_checks": ["DFT, for one domain at 0 K, from structures that the learned potential PET-MAD proposed. Each functional has its own relaxations. Against measurements, the static permittivity of stress-free cells in r²SCAN+rVV10 had errors of −31 to +145% (8 values) in HfO2 and its alloys and −11 to +27% (6 values) in ZrO2 and its alloys."], "members": [{"member": "n = 0 (Hf16Zr16O64)", "r²SCAN+rVV10": 91.2, "r²SCAN": 117.8, "PBEsol": 100.1, "LDA": 71.7}, {"member": "n = 1 (Hf15Zr15Y2O63)", "note": "In every method the tetragonal cell has distorted with the cell's own period, and only 42 to 53% of the Hf and Zr that could have eight bonds keep them. That can halve its permittivity. The tetragonal phase's ions don't respond linearly to fields of ±1 MV/cm in r²SCAN+rVV10, so its linear values may hold only for much smaller ones.", "r²SCAN+rVV10": 43.7, "r²SCAN": 62.1, "PBEsol": 42.3, "LDA": 38.7}, {"member": "n = 2 (Hf14Zr14Y4O62)", "note": "In every method the tetragonal cell has distorted with the cell's own period, and only 38 to 52% of the Hf and Zr that could have eight bonds keep them. That can halve its permittivity.", "r²SCAN": 32.4, "PBEsol": 33.2, "LDA": 31.4}]}, {"quantity": "the monoclinic phase's static permittivity normal to the film, with its long axis (when stress-free) along the film's normal and its twofold axis in the film's plane", "methods_and_checks": ["DFT, for one domain at 0 K, from structures that the learned potential PET-MAD proposed. Each functional has its own relaxations. Against measurements, the static permittivity of stress-free cells in r²SCAN+rVV10 had errors of −31 to +145% (8 values) in HfO2 and its alloys and −11 to +27% (6 values) in ZrO2 and its alloys."], "members": [{"member": "n = 0 (Hf16Zr16O64)", "r²SCAN+rVV10": 15.4, "r²SCAN": 15.8, "PBEsol": 16.1, "LDA": 15.2}, {"member": "n = 1 (Hf15Zr15Y2O63)", "r²SCAN+rVV10": 15.5, "r²SCAN": 16.0, "PBEsol": 16.2, "LDA": 15.3}, {"member": "n = 2 (Hf14Zr14Y4O62)", "r²SCAN+rVV10": 15.7, "r²SCAN": 16.2, "PBEsol": 16.5, "LDA": 15.6}], "agreement": {"margin": 0.2, "all methods": {"on_each_member's_sign": {"agree": 3, "disagree": 0}, "on_each_pair's_order": {"agree": 1, "disagree": 0, "too_close_to_tell": 2}}, "r²SCAN against r²SCAN+rVV10": {"on_each_member's_sign": {"agree": 3, "disagree": 0}, "on_each_pair's_order": {"agree": 1, "disagree": 0, "too_close_to_tell": 2}, "mean_difference": 0.467, "mean_absolute_difference_as_percent_of_the_mean_size": 3.0, "mean_absolute_difference_in_changes_between_members_as_percent_of_their_mean_size": null}, "PBEsol against r²SCAN+rVV10": {"on_each_member's_sign": {"agree": 3, "disagree": 0}, "on_each_pair's_order": {"agree": 1, "disagree": 0, "too_close_to_tell": 2}, "mean_difference": 0.733, "mean_absolute_difference_as_percent_of_the_mean_size": 4.7, "mean_absolute_difference_in_changes_between_members_as_percent_of_their_mean_size": null}, "LDA against r²SCAN+rVV10": {"on_each_member's_sign": {"agree": 3, "disagree": 0}, "on_each_pair's_order": {"agree": 1, "disagree": 0, "too_close_to_tell": 2}, "mean_difference": -0.167, "mean_absolute_difference_as_percent_of_the_mean_size": 1.1, "mean_absolute_difference_in_changes_between_members_as_percent_of_their_mean_size": null}}}]}